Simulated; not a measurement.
{"formula": "Na2MnAlS4", "space_group": "I-4", "property": "orbital make-up of the electronic states", "method": {"name": "r²SCAN, with Löwdin's projections of the states", "program": "our DFT code", "known_error": "In our tests on 61 crystals, our DFT code and VASP agreed within 0.05 eV on a centre and 1 point on a share nine times in ten, but another choice of orbitals often changes a share by 10 to 60% of itself, and typically moves a centre by 0.1 eV, or by 0.3 for an early metal's d and 0.7 for a metal's p."}, "notes": ["Our DFT code projects the states on free atoms' orbitals, made orthogonal by Löwdin's method, and our own script averages over energy, so counts and shares are approximate.", "A shell's centre is the mean energy of the middle 80% of its filled states, over all its element's atoms, and its marks are the means around their 10% and 90% points. Its count includes its share of the bonds, so a formally empty shell has one too.", "Energies are from the valence-band top, and states are counted down to −12 eV, or −17 for Al 3p and S 3p. A shell may have gaps between its marks, so its centre is a mean and needn't be a level. Weight in a distant band can pull a mark far out, and the centre too.", "The shares of the highest filled and the lowest empty state are means over any states that are degenerate with them. Those within 0.3 eV can differ, since a flatter band nearby can outweigh that state.", "The rest of the states lies in shells that aren't named, such as most elements' outer s, or in no orbital, as between the atoms. Most metals' empty p shells aren't projected on, so their neighbours' counts and shares take in part of that weight.", "The remaining notes are on the crystal's structure and ground state.", "r²SCAN can choose the wrong magnetic order, or give one to a crystal that really has none."], "caution": "The crystal's structure or ground state is in some doubt; see the notes after the results.", "structure": {"cell": {"a": 6.587, "c": 7.95}, "sites": [["Na", "2a", 0, 0, 0], ["Na", "2c", 0, 0.5, 0.25], ["Mn", "2b", 0, 0, 0.5], ["Al", "2d", 0, 0.5, 0.75], ["S", "8g", 0.1824, 0.266, 0.6075]], "relaxed_in": "r²SCAN", "starting_structure": "a calculated one from the Alexandria database"}, "values": {"filled_shells": {"Mn 3d": {"electrons_per_atom": 5.3, "centre_eV": -2.63, "lower_mark_eV": -4.0, "upper_mark_eV": -0.6}, "Al 3p": {"electrons_per_atom": 1.7, "centre_eV": null, "lower_mark_eV": null, "upper_mark_eV": -1.5}, "S 3p": {"electrons_per_atom": 4.9, "centre_eV": -2.03, "lower_mark_eV": -4.1, "upper_mark_eV": -0.5}}, "shares_within_0.3_eV_of_the_valence_band_top_percent": {"S 3p": 73, "Mn 3d": 23, "Al 3p": 1, "the rest": 3}, "shares_within_0.3_eV_of_the_conduction_band_bottom_percent": {"S 3p": 56, "Mn 3d": 34, "Al 3p": 2, "the rest": 9}, "shares_of_the_highest_filled_state_percent": {"S 3p": 79, "Mn 3d": 19, "the rest": 2}, "shares_of_the_lowest_empty_state_percent": {"S 3p": 54, "Mn 3d": 33, "Al 3p": 2, "the rest": 11}}, "ground_state": {"method": "r²SCAN", "program": "our DFT code", "energy_above_hull_meV_per_atom": 67, "magnetic_order": "antiferromagnetic"}, "notes_on_the_results": {"notes": ["Part of Al 3p lies far down, among the s bands, which pull its lower mark down to −12.0 eV, and can pull its centre too, which comes out at −6.36 eV, so neither is given as a value.", "The remaining notes are on the crystal's structure and ground state.", "Without a U, the gap in r²SCAN of a compound with moments on an open d shell can be several times too narrow."]}, "run_times": {"this_property": ["Our DFT code, r²SCAN single point with density of states (16 atoms, 48 k-points, 486-point k-mesh for the density of states, spin-polarised): 2.1 min on 16 vCPUs (Intel Xeon)."]}}